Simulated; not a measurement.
{"formula": "Sr3BiV3O12", "space_group": "C2/m", "property": "orbital make-up of the electronic states", "method": {"name": "r²SCAN, with Löwdin's projections of the states", "program": "our DFT code", "known_error": "In our tests on 61 crystals, our DFT code and VASP agreed within 0.05 eV on a centre and 1 point on a share nine times in ten, but another choice of orbitals often changes a share by 10 to 60% of itself, and typically moves a centre by 0.1 eV, or by 0.3 for an early metal's d and 0.7 for a metal's p."}, "notes": ["Our DFT code projects the states on free atoms' orbitals, made orthogonal by Löwdin's method, and our own script averages over energy, so counts and shares are approximate.", "A shell's centre is the mean energy of the middle 80% of its filled states, over all its element's atoms, and its marks are the means around their 10% and 90% points. Its count includes its share of the bonds, so a formally empty shell has one too.", "What a shell has below the lowest energy that is counted, as in the 2s bands of N, O and F, is left out, so its count can be short.", "Energies are from the valence-band top, and states are counted down to −12 eV, or −17 for Bi 6s. A shell may have gaps between its marks, so its centre is a mean and needn't be a level. Weight in a distant band can pull a mark far out, and the centre too.", "The shares of the highest filled and the lowest empty state are means over any states that are degenerate with them. Those within 0.3 eV can differ, since a flatter band nearby can outweigh that state.", "The rest of the states lies in shells that aren't named, such as most elements' outer s, or in no orbital, as between the atoms. Most metals' empty p shells aren't projected on, so their neighbours' counts and shares take in part of that weight.", "The empty d shell of Sr is projected on for the shares, and not for the counts.", "The d shell of Sr is wide enough to take in part of the neighbours' states, so its weight in the filled states can be too high.", "These states are calculated without spin–orbit coupling, which would split Bi 6p.", "The remaining notes are on the crystal's structure and ground state.", "With spin–orbit coupling a gap in r²SCAN is usually too narrow, so it needn't be nearer the real one than the gap without."], "caution": "The crystal's structure or ground state is in some doubt; see the notes after the results.", "values": {"filled_shells": {"Bi 6s": {"electrons_per_atom": 1.8, "centre_eV": -8.07, "lower_mark_eV": -9.2, "upper_mark_eV": -0.9}, "Bi 6p": {"electrons_per_atom": 1.2, "centre_eV": -3.75, "lower_mark_eV": -4.4, "upper_mark_eV": -1.6}, "V 3d": {"electrons_per_atom": 3.0, "centre_eV": -3.08, "lower_mark_eV": -4.0, "upper_mark_eV": -2.0}, "O 2p": {"electrons_per_atom": 4.9, "centre_eV": -2.06, "lower_mark_eV": -3.7, "upper_mark_eV": -0.6}}, "shares_within_0.3_eV_of_the_valence_band_top_percent": {"O 2p": 88, "Bi 6s": 6, "V 3d": 3, "Sr 4d": 1, "Bi 6p": 1, "the rest": 2}, "shares_within_0.3_eV_of_the_conduction_band_bottom_percent": {"V 3d": 61, "Bi 6p": 17, "O 2p": 15, "Sr 4d": 3, "the rest": 4}, "shares_of_the_highest_filled_state_percent": {"O 2p": 86, "Bi 6s": 9, "V 3d": 2, "the rest": 2}, "shares_of_the_lowest_empty_state_percent": {"V 3d": 60, "Bi 6p": 21, "O 2p": 11, "Sr 4d": 5, "the rest": 3}}, "structure": {"cell": {"a": 9.83, "b": 16.88, "c": 7.329, "beta": 117.1}, "sites": [["Sr", "4i", 0.194, 0, 0.6216], ["Sr", "8j", 0.2074, 0.3431, 0.5978], ["Bi", "4g", 0, 0.3163, 0], ["V", "4i", 0.396, 0, 0.2099], ["V", "8j", 0.0892, 0.168, 0.7855], ["O", "4i", 0.2595, 0, 0.9736], ["O", "4i", 0.3185, 0, 0.3772], ["O", "8j", 0.0225, 0.2511, 0.3201], ["O", "8j", 0.0005, 0.4127, 0.2418], ["O", "8j", 0.0274, 0.0896, 0.3163], ["O", "8j", 0.1582, 0.1842, 0.0411], ["O", "8j", 0.2415, 0.16, 0.7267]], "relaxed_in": "r²SCAN", "starting_structure": "a calculated one from the Materials Project"}, "ground_state": {"method": "r²SCAN", "program": "our DFT code", "energy_above_hull_meV_per_atom": 77, "magnetic_order": "none"}, "notes_on_the_results": {"notes": ["The remaining notes are on the crystal's structure and ground state.", "The ground state's band edges weren't searched for again with spin–orbit coupling, so its gap with that may be too wide.", "Without spin–orbit coupling, a wide gap in r²SCAN of an oxide of Bi is typically within about 10% of the measured edge of absorption."]}, "run_times": {"this_property": ["Our DFT code, r²SCAN single point with density of states, 2 runs (38 atoms, 4×4×4 k-mesh, 9×9×9 k-mesh for the density of states): 2.7 to 3.0 min each on 16 vCPUs (AMD EPYC).", "Of these, the runs added for the analysis of the shells (methods run: r²SCAN) used 43 vCPU-minutes.", "Of these, the runs added for the analysis of the band edges (methods run: r²SCAN) used 47 vCPU-minutes.", "A calculation may also rest on runs that weren't added for it."]}}